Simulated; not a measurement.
{"formula": "Ti3Pt2Ga2", "space_group": "C2/m", "property": "magnetic moments under pressure", "method": {"name": "r²SCAN, from cells of slightly less and more volume with the shape and atoms relaxed, at 0 K", "program": "dft", "known_error": "In our tests of r²SCAN on three strongly magnetic metals, the net moment's fall with pressure was within 12% of the measured one in two of them, but three times too small in YFe₂, and in 29 crystals whose d ln m/d ln V was 1 or more, another meta-GGA found no magnetic order in half, and typically differed by a factor of two in the rest."}, "notes": ["The values leave out spin–orbit coupling.", "The remaining notes are on the crystal's structure and ground state.", "r²SCAN can give a metal moments that are too large, or that the real one lacks, and can choose the wrong order."], "caution": "Some of these results are doubtful; see the notes after them.", "values": {"log_moment_slope_with_log_volume": 0.2, "hydrostatic_bulk_modulus_GPa": 156}, "structure": {"cell": {"a": 18.534, "b": 2.883, "c": 8.465, "beta": 103.5}, "sites": [["Ti", "2a", 0, 0, 0], ["Ti", "2c", 0, 0, 0.5], ["Ti", "4i", 0.2003, 0, 0.3433], ["Ti", "4i", 0.2022, 0, 0.8616], ["Pt", "4i", 0.3435, 0, 0.4219], ["Pt", "4i", 0.3569, 0, 0.9258], ["Ga", "4i", 0.4311, 0, 0.2221], ["Ga", "4i", 0.4327, 0, 0.7086]], "relaxed_in": "r²SCAN", "starting_structure": "a calculated one from the Alexandria database"}, "ground_state": {"method": "r²SCAN", "program": "dft", "energy_above_hull_meV_per_atom": 90, "magnetic_order": "antiferromagnetic", "kind_of_order_is_decided_in_this_method": false}, "notes_on_the_results": {"notes": ["With 2% less and more volume (steps of 0.02 in ln V), and the shape and atoms relaxed, in the same magnetic order, the pressure changes by +3.29 and −2.96 GPa, which is a bulk modulus of 156 GPa. Each 1% of volume changes a by 0.36%, b by 0.45% and c by 0.19%, and the angles too.", "The integral of the spin density's size, which is 0.27 μB per atom, changes by −0.61% when squeezed and by +0.20% when stretched, so d ln m/d ln V is 0.20.", "Its elastic constants didn't settle whether the structure is mechanically stable, and these results are for it with its symmetry kept.", "The remaining notes are on the crystal's structure and ground state.", "The crystal's relaxation began in space group Immm with 7 atoms in the primitive cell, and didn't keep that symmetry.", "The magnetic order is undecided, since the lowest states are too close to rank with confidence.", "Against the structure on which the magnetic orders were first compared, the lowest one's relaxation shifts atoms by up to 0.16 Å."]}, "run_times": {"this_property": ["r²SCAN relaxation in a fixed cell, 9 runs (28 atoms, 240 k-points, spin-polarised): from 2.3 min (4 steps) to 8.9 min (6 steps) on 16 vCPUs, summing to 46 min."]}}